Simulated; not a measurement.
{"formula": "ErHCl", "space_group": "R-3m", "property": "orbital make-up of the electronic states", "method": {"name": "r²SCAN+rVV10, with Löwdin's projections of the states", "program": "our DFT code", "known_error": "In our tests on 61 crystals, our DFT code and VASP agreed within 0.05 eV on a centre and 1 point on a share nine times in ten, but another choice of orbitals often changes a share by 10 to 60% of itself, and typically moves a centre by 0.1 eV, or by 0.3 for an early metal's d and 0.7 for a metal's p."}, "notes": ["Our DFT code projects the states on free atoms' orbitals, made orthogonal by Löwdin's method, and our own script averages over energy, so counts and shares are approximate.", "A shell's centre is the mean energy of the middle 80% of its filled states, over all its element's atoms, and its marks are the means around their 10% and 90% points. Its count includes its share of the bonds, so a formally empty shell has one too.", "Energies are from the Fermi level, and states are counted down to −12 eV, or −17 for Er 5d and Cl 3p. A shell may have gaps between its marks, so its centre is a mean and needn't be a level. Weight in a distant band can pull a mark far out, and the centre too.", "Densities of states are of both spins, and are converged to about 5%, except beside narrow peaks and in dips. Those at the Fermi level are averaged over about 0.1 eV, so beside a steep edge they take in its tail.", "The rest of the states lies in shells that aren't named, such as most elements' outer s, or in no orbital, as between the atoms. Most metals' empty p shells aren't projected on, so their neighbours' counts and shares take in part of that weight.", "The d shell of Er is wide enough to take in part of the neighbours' states, so its weight in the filled states and at the Fermi level can be too high.", "The remaining notes are on the crystal's structure and ground state.", "Er is calculated as trivalent, with its 4f electrons held in the core, so their moment and levels are left out. Its PAW file is pslibrary's, regenerated with an added f projector that was set by agreement with VASP."], "values": {"filled_shells": {"Er 5d": {"electrons_per_atom": 2.0, "centre_eV": -4.62, "lower_mark_eV": -7.7, "upper_mark_eV": -1.3}, "H 1s": {"electrons_per_atom": 1.1, "centre_eV": -6.69, "lower_mark_eV": -8.4, "upper_mark_eV": -5.7}, "Cl 3p": {"electrons_per_atom": 5.3, "centre_eV": -6.6, "lower_mark_eV": -7.8, "upper_mark_eV": -5.8}}, "states_at_the_fermi_level_per_eV_per_atom": 0.15, "mean_states_per_eV_per_atom_in_ranges_from_the_fermi_level": {"−1.5 to 0 eV": 0.059, "−0.3 to 0 eV": 0.06, "0 to 0.3 eV": 0.21, "0 to 1.5 eV": 0.53}, "shares_at_the_fermi_level_percent": {"Er 5d": 92, "Cl 3p": 2, "the rest": 6}, "states_at_the_fermi_level_per_eV_per_atom_of_its_element": {"Er 5d": 0.41, "H 1s": 0.001, "Cl 3p": 0.009}}, "structure": {"cell": {"a": 3.676, "c": 26.955}, "sites": [["Er", "6c", 0, 0, 0.1172], ["H", "6c", 0, 0, 0.1971], ["Cl", "6c", 0, 0, 0.3885]], "relaxed_in": "r²SCAN+rVV10", "starting_structure": "a measured one from the Crystallography Open Database"}, "ground_state": {"method": "r²SCAN+rVV10", "program": "our DFT code", "energy_above_hull_meV_per_atom": 0, "magnetic_order_without_4f_moments": "none"}, "notes_on_the_results": {"notes": ["Within 1.5 eV of the Fermi level the density of states, per eV and atom and averaged over about 0.1 eV, is highest (1.13) at +1.15 eV. It stays above half of that from +0.83 to +1.33 eV. Within 1.5 eV of the Fermi level it is lowest (0.032) at −0.25 eV."]}, "run_times": {"this_property": ["Our DFT code, r²SCAN+rVV10 single point with density of states (6 atoms, 11×11×11 k-mesh, 21×21×21 k-mesh for the density of states): 16 s on 16 vCPUs (AMD EPYC)."]}}